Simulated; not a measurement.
{"formula": "ScSbSe3", "space_group": "P2_1/m", "property": "electric field gradients and quadrupole couplings", "method": {"name": "r²SCAN+rVV10", "program": "dft", "known_error": "In our tests on 74 crystals, 83 quadrupole couplings of various elements lay typically 10% from the measured ones, and within 25% four times in five, though small ones can be far off."}, "notes": ["The gradients are for atoms at rest. Vzz is the tensor's principal value of largest size. A coupling is the size of eQVzz/h, for the isotope's tabulated quadrupole moment Q (Stone, IAEA, INDC(NDS)-0833, 2021). A site's number counts its element's sites in the structure's order.", "Spin–orbit coupling is left out, which can move the gradients at and beside Sb. In our tests it moved some heavy elements' by next to nothing, and Bi's in Bi₂Se₃ by over half.", "The remaining notes are on the crystal's structure and ground state.", "Without spin–orbit coupling, a narrow gap in r²SCAN+rVV10 of a compound of Sb, Te, Hg or Tl can be too wide as well as too narrow."], "values": {"sites": {"Sc": {"Vzz_1e21_V_per_m2": 0.93, "asymmetry": 0.17, "isotope": "45Sc", "quadrupole_coupling_size_MHz": 4.93, "highest_NQR_line_MHz": 1.05}, "Sb": {"Vzz_1e21_V_per_m2": -8.56, "asymmetry": 0.04, "Vzz_axis": "at 47° to its shortest bond (to Se)", "isotope": "121Sb", "quadrupole_coupling_size_MHz": 112, "highest_NQR_line_MHz": 33.7}, "Se1": {"Vzz_1e21_V_per_m2": 25.0, "asymmetry": 0.03}, "Se2": {"Vzz_1e21_V_per_m2": -24.5, "asymmetry": 0.21}, "Se3": {"Vzz_1e21_V_per_m2": 4.24, "asymmetry": 0.4}}}, "structure": {"cell": {"a": 7.007, "b": 3.888, "c": 9.657, "beta": 89.95}, "sites": [["Sc", "2e", 0.0687, 0.25, 0.3262], ["Sb", "2e", 0.4195, 0.25, 0.7017], ["Se", "2e", 0.0876, 0.25, 0.8322], ["Se", "2e", 0.3969, 0.25, 0.1588], ["Se", "2e", 0.7771, 0.25, 0.5095]], "relaxed_in": "r²SCAN+rVV10", "starting_structure": "a calculated one from the Alexandria database"}, "ground_state": {"method": "r²SCAN+rVV10", "program": "dft", "energy_above_hull_meV_per_atom": 27, "magnetic_order": "none"}, "notes_on_the_results": {"notes": ["By Löwdin's projections, Sb's p orbital along the axis of Vzz holds 0.87 electrons, and the two across it 0.79 each on average. These counts move charge from anions to cations, so they compare only between sites with like neighbours, and to about 0.03 electron. So small an imbalance says little about the gradient."]}, "run_times": {"this_property": ["r²SCAN+rVV10 single point with electric field gradients (10 atoms, 144 k-points): 17 s on 4 vCPUs (AMD EPYC).", "r²SCAN+rVV10 single point (10 atoms, 144 k-points): 21 s on 4 vCPUs (AMD EPYC).", "Together these used 2.5 vCPU-minutes."]}}